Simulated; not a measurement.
{"formula": "VCrMnAl", "space_group": "F-43m", "property": "orbital make-up of the electronic states", "method": {"name": "r²SCAN, with Löwdin's projections of the states", "program": "our DFT code", "known_error": "In our tests on 61 crystals, our DFT code and VASP agreed within 0.05 eV on a centre and 1 point on a share nine times in ten, but another choice of orbitals often changes a share by 10 to 60% of itself, and typically moves a centre by 0.1 eV, or by 0.3 for an early metal's d and 0.7 for a metal's p."}, "notes": ["Our DFT code projects the states on free atoms' orbitals, made orthogonal by Löwdin's method, and our own script averages over energy, so counts and shares are approximate.", "A shell's centre is the mean energy of the middle 80% of its filled states, over all its element's atoms, and its marks are the means around their 10% and 90% points. Its count includes its share of the bonds, so a formally empty shell has one too.", "Energies are from the Fermi level, and states are counted down to −12 eV, or −17 for V 3d, Cr 3d and Al 3p. A shell may have gaps between its marks, so its centre is a mean and needn't be a level. Weight in a distant band can pull a mark far out, and the centre too.", "Densities of states are of both spins, and are converged to about 5%, except beside narrow peaks and in dips. Those at the Fermi level are averaged over about 0.1 eV, so beside a steep edge they take in its tail.", "The rest of the states lies in shells that aren't named, such as most elements' outer s, or in no orbital, as between the atoms. Most metals' empty p shells aren't projected on, so their neighbours' counts and shares take in part of that weight.", "The remaining notes are on the crystal's structure and ground state.", "r²SCAN can give a metal moments that are too large, or that the real one lacks, and can choose the wrong order."], "values": {"filled_shells": {"V 3d": {"electrons_per_atom": 3.9, "centre_eV": -2.13, "lower_mark_eV": -4.0, "upper_mark_eV": -1.1}, "Cr 3d": {"electrons_per_atom": 5.2, "centre_eV": -2.18, "lower_mark_eV": -4.1, "upper_mark_eV": -1.1}, "Mn 3d": {"electrons_per_atom": 5.8, "centre_eV": -2.61, "lower_mark_eV": -4.1, "upper_mark_eV": -1.1}, "Al 3p": {"electrons_per_atom": 2.6, "centre_eV": -3.33, "lower_mark_eV": -5.6, "upper_mark_eV": -1.2}}, "states_at_the_fermi_level_per_eV_per_atom": 0.1, "mean_states_per_eV_per_atom_in_ranges_from_the_fermi_level": {"−1.5 to 0 eV": 0.61, "−0.3 to 0 eV": 0.13, "0 to 0.3 eV": 0.35, "0 to 1.5 eV": 0.83}, "shares_at_the_fermi_level_percent": {"Mn 3d": 36, "V 3d": 25, "Cr 3d": 25, "Al 3p": 4, "the rest": 9}, "states_at_the_fermi_level_per_eV_per_atom_of_its_element": {"V 3d": 0.11, "Cr 3d": 0.11, "Mn 3d": 0.15, "Al 3p": 0.017}}, "structure": {"cell": {"a": 5.94}, "sites": [["V", "4a", 0, 0, 0], ["Cr", "4c", 0.25, 0.25, 0.25], ["Mn", "4d", 0.75, 0.75, 0.75], ["Al", "4b", 0.5, 0.5, 0.5]], "relaxed_in": "r²SCAN", "starting_structure": "a calculated one from the Open Quantum Materials Database"}, "ground_state": {"method": "r²SCAN", "program": "our DFT code", "energy_above_hull_meV_per_atom": 0, "magnetic_order": "ferrimagnetic"}, "notes_on_the_results": {"notes": ["Within 1.5 eV of the Fermi level the density of states, per eV and atom and averaged over about 0.1 eV, is highest (1.63) at the lower end of that range. Within 1.5 eV of the Fermi level it is lowest (0.091) at −0.05 eV."]}, "run_times": {"this_property": ["Our DFT code, r²SCAN single point with density of states (4 atoms, 10×10×10 k-mesh, 19×19×19 k-mesh for the density of states, spin-polarised): 41 s on 4 vCPUs (AMD EPYC)."]}}